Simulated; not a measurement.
{"step": "MoCl5* + H* → MoCl4* + HCl*", "face": "tetragonal MoSi₂(112)", "about": "Part of a network of reactions for the thermal atomic layer deposition of MoSi2 on itself. The slab was cut from the crystal at rev-vdW-DF2's lattice (a = 3.215, c = 7.867 Å), and is 8.3 Å thick, with its lowest 57% of atoms held and Si outermost. In rev-vdW-DF2 it had the lowest surface energy of 19 endings of 9 low-index faces that aren't polar, each in its smallest cell, at chemical potentials midway between those of the film's equilibria with its two neighbouring solids. In rev-vdW-DF2's tests of this slab with Cl, CO and an adatom, a finer k-mesh than the energies' moved an energy of adsorption by up to 0.02 eV (1.8%), a wider cell (where the site was the same) by 0.03 eV (2.3%), and more held layers by 0.09 eV (7.4%), where the percentages are of those energies' mean size. Its outer atoms shift off their symmetric places, in patterns that lie within 0.02 eV a cell of one another. The film is taken to be this form of the crystal, though it may grow in another, or be amorphous.", "method": "Plane-wave PAW DFT in our DFT code. rev-vdW-DF2 made the structures and vibrations, from starts that learned potentials proposed, and r²SCAN+rVV10, optB88-vdW and RPBE are single points on those structures. optB88-vdW is close kin to rev-vdW-DF2, so their agreement shows little, and RPBE has no dispersion, so it binds large fragments too weakly. A star marks what is adsorbed. Each fragment is alone in its cell on a clean face, where a film that grows is crowded and rough. Energies are electronic, with no zero-point energy unless they say so. The slab is Mo24Si60, with its lowest 48 atoms held, in a cell of 1.24 nm² by 25 Å, with a dipole correction. Its k-mesh is 2×2 shifted for structures and 3×3 for energies, which are extrapolated from a Gaussian smearing of 0.2 eV. Each energy had a search for lower electronic states. rev-vdW-DF2's also tested for a magnet, and the other methods have spin only where it found one. Wavenumbers are with the slab held still, so by the reduced mass the stretch of a bond to one of its atoms is too low, by up to about half where that atom is much the lighter. Reactants and products are each at their lowest found, and apart, from runs that aren't among those timed here. For a metal complex that any cycle doses, a whole silane, H2, O2, O3 and N2O, that is only among the forms in which it lands from the gas. Atoms count as bonded within 1.22 times the sum of their covalent radii plus 0.1 Å, and hollows of different stacking aren't told apart.", "search": "The learned potential PET-MAD began 36 scans and 80 guesses with the bonds half made, and refined the lowest, which it also tried at 24 other places. Another learned potential climbed from 32 copies of the lowest tops. DFT tried 4 of the lowest paths, and a lower one may exist. Moves between sites and conformers are taken to be faster than the step. One calculator jumped between all these structures, which is the likely cause of any warning on its trajectory's energy.", "known_errors": ["Against 15 barriers of small molecules on Ru, Rh, Ir and NiAl, derived from measurements (three are those of functionals that match molecular beams, one of them RPBE), the mean absolute error was 0.41 eV (46% of the mean size) in rev-vdW-DF2, 0.50 (55%) in r²SCAN+rVV10, 0.35 (39%) in optB88-vdW and 0.16 (18%) in RPBE. On average rev-vdW-DF2 put the 7 from the gas 0.56 eV (77%) too low, the 5 splittings on the surface 0.29 eV (31%) too low and the 3 recombinations 0.28 eV (22%) too high. In rev-vdW-DF2, 29 differences between them of over 0.2 eV (0.87 on average) were 58% off, and 86% had the right sign. So rev-vdW-DF2 missed our pass mark (0.2 eV and 25%, with differences under 50% off and 85% right in sign). RPBE met it. Trends between faces are barely tested. No measured case had a halogen, a precursor or a large ligand, or was on Mo or a silicide.", "In all 26 whole reactions that were checked against tabulated enthalpies (of metal halides, carbonyls and RuO₄), all four methods put the way from the gaseous precursor to the film too far uphill, by a mean 1.6 to 1.9 eV a molecule (47% to 57% of the mean size). Their spread doesn't show this error, and how it's shared among the steps is unknown.", "A random 162 steps were searched again on PET-MAD alone, about three times as hard and from another seed. In rev-vdW-DF2 its top was over 0.1 eV lower (about 14% of a typical barrier) in 24, and that much higher in 11. Only 10 of the lower ones were converged saddles that lead to the products, and those were at most 0.5 eV lower.", "As a test of the program alone, VASP made r²SCAN+rVV10 single points on the same structures for 1099 steps of smaller fragments without spin. Its barriers differed from our DFT code's by a mean 0.004 eV (0.6% of their mean size), and by at most 0.03."], "outcome": "On the lowest proposed path DFT couldn't converge this step's saddle, so the barrier is only an estimate, which may be too high or too low. The top is no stationary point: DFT relaxed it with its reacting coordinates held where PET-MAD's path was highest, and with springs on any other bond within the adsorbate that was about to part. ", "reaction_energy_eV": {"rev-vdW-DF2": 1.25, "r²SCAN+rVV10": 1.31, "optB88-vdW": 1.21, "RPBE": 1.03, "range": "0.28 eV, 23% of their mean size (0.10 eV without RPBE)", "signs": "agree"}, "in_rev-vdW-DF2": {"apart": {"MoCl5*": "Mo to 2 Mo and 2 Si; Cl to 1 Si (×4)", "H*": "H to 1 Si", "MoCl4*": "Mo to 1 Mo and 2 Si; Cl to 1 Si (×3)", "HCl*": "no bond to the slab"}, "at_the_top": {"bonds_to_the_slab_Å": {"Mo1–Si(s)": [2.46, 2.56], "Mo1–Mo(s)": [3.25], "Cl3–Si(s)": [2.16], "Cl5–Si(s)": [2.36]}, "own_bonds_Å": {"Mo1–Cl2": 2.35, "Mo1–Cl3": 2.66, "Mo1–Cl5": 2.56, "Mo1–Cl6": 2.35, "Cl4–H7": 1.31}, "bader_charge_e": -1.12, "bader_charges_e": {"Mo1": 1.15, "Cl2": -0.5, "Cl3": -0.67, "Cl4": -0.3, "Cl5": -0.58, "Cl6": -0.48, "H7": 0.25}, "work_function_eV": {"clean": 4.58, "with_it": 5.72}, "d_band_centre_of_the_bonded_atoms_when_clean_eV": -0.28, "moment_of_the_cell_μB": 0.72, "largest_move_of_a_slab_atom_Å": 0.29, "wavenumbers_cm-1": "55i 32 52 60 76 87 90 104 134 138 145 178 187 205 231 244 293 306 328 348 2480", "structure_Å": "Mo1 0.00 0.00 1.80; Cl2 2.21 0.60 2.33; Cl3 -1.99 -1.74 2.14; Cl4 1.25 -2.86 2.89; Cl5 -2.01 1.57 2.04; Cl6 -0.28 -0.02 4.14; H7 1.41 -3.46 1.74; Mo(s) -1.26 -0.01 -1.19; Si(s) 1.03 -0.96 -0.33; Si(s) 0.42 1.67 0.05; Si(s) -2.50 -1.80 0.04; Si(s) -2.13 2.18 -0.24"}}, "run_times": ["a search for a fragment's poses with the learned potential PET-MAD (90 atoms): 1,091 s on 16 vCPUs (AMD EPYC).", "a search for a step's saddles with the learned potential PET-MAD (91 atoms): 4,392 s on 16 vCPUs (AMD EPYC).", "rev-vdW-DF2 search for a saddle and its ends in our DFT code, with the learned potential PET-MAD choosing the steps (91 atoms): 3,287 s on 16 vCPUs (AMD EPYC).", "rev-vdW-DF2 relaxation of a slab in our DFT code (84 atoms): 23 s on 16 vCPUs (AMD EPYC).", "rev-vdW-DF2 single point on a slab in our DFT code, with a search for lower electronic states, 3 runs (84 to 91 atoms): 16 to 341 s each on 16 vCPUs (AMD EPYC).", "r²SCAN+rVV10 single point on a slab in our DFT code, with a search for lower electronic states, 2 runs (84 to 91 atoms): 92 to 436 s each on 16 vCPUs (AMD EPYC).", "optB88-vdW single point on a slab in our DFT code, with a search for lower electronic states, 2 runs (84 to 91 atoms): 29 to 421 s each on 16 vCPUs (AMD EPYC).", "RPBE single point on a slab in our DFT code, with a search for lower electronic states, 2 runs (84 to 91 atoms): 41 to 220 s each on 16 vCPUs (AMD EPYC).", "searches for saddles and their ends with a learned potential, and not DFT (91 atoms): 17 s on one shared H100.", "rev-vdW-DF2 force constants of an adsorbate by finite differences in our DFT code, 2 runs (91 atoms): 454 to 618 s each on 16 vCPUs (AMD EPYC)."]}